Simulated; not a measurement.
{"formula": "NiRh4IrGa2", "space_group": "P4/mmm", "property": "magnetocrystalline anisotropy and orbital moments", "method": {"name": "r²SCAN with spin–orbit coupling, in the projected form, by second variation, summed by tetrahedra", "program": "dft", "known_error": "On 20 ferromagnetic metals in our tests, given their measured structures and orders, it had the measured easy direction for 16 and the anisotropy constant within a factor of two for 10, but another order can reverse its sign. r²SCAN has no unique form for spins that can tilt. On 60 random magnets with small cells, in the DFT code but with smearing, older PAW data and coarser k-meshes, the spin–orbit part in its multicollinear form, which we trust less, differed from the projected form's by a median of 21%, and had the other sign for 6. In the projected form, second variation came within 10% of self-consistent runs for 56 of the 58 of those that had both."}, "notes": ["With so heavy an element, second variation can be a third off a self-consistent result.", "The anisotropy is for 0 K, and includes the dipolar energy. We haven't tested the orbital moments against measurements.", "An element's sites are numbered as they come in the structure.", "The remaining notes are on the crystal's structure and ground state.", "r²SCAN can give a metal moments that are too large, or that the real one lacks, and can choose the wrong order."], "caution": "The crystal's structure or ground state is in some doubt; see the notes after the results.", "values": {"anisotropy_constant_MJ_per_m3": 1.95, "anisotropy_energy_meV_per_magnetic_atom": 1.3, "easy_axis": "c", "direction_is_clear_of_the_k_point_error": true, "orbital_moments_μB": {"spins along c": {"Ni": 0.076, "Rh": 0.0, "Ga2": -0.003}, "spins along a": {"Ni": 0.054, "Rh": 0.01, "Ga2": -0.001}}}, "structure": {"cell": {"a": 3.89, "c": 7.104}, "sites": [["Ni", "1a", 0, 0, 0], ["Rh", "4i", 0, 0.5, 0.2417], ["Ir", "1d", 0.5, 0.5, 0.5], ["Ga", "1b", 0, 0, 0.5], ["Ga", "1c", 0.5, 0.5, 0]], "relaxed_in": "r²SCAN", "starting_structure": "a calculated one from the Open Quantum Materials Database"}, "ground_state": {"method": "r²SCAN", "program": "dft", "energy_above_hull_meV_per_atom": 103, "magnetic_order": "antiferromagnetic", "kind_of_order_is_decided_in_this_method": false}, "notes_on_the_results": {"notes": ["In the calculated order, spins are parallel out to 5.50 Å, and opposed in all of the Ni–Ni pairs at 7.10 Å and in none at 7.78 Å. The real crystal's pattern can be another.", "Spin–orbit coupling is added to the collinear state by second variation. In r²SCAN the spin moments within atomic spheres are Ni ±0.83, Rh ±0.16 μB.", "The easy axis is c. Spins at right angles to it, along a, cost 1.31 meV per magnetic atom more, so K = 1.95 MJ/m³, to within about 0.34 from the k-points and how they are summed.", "In meV per magnetic atom, the energy along a less that along c is made of +0.86 from spin–orbit coupling in second variation with smearing, +0.45 from removing the smearing and −0.01 from the dipolar fields between the atoms (without a sample's shape). Half the change in each element's spin–orbit energy is Ni −0.02, Rh +0.17, Ir +0.26, Ga +0.03. That splits what two elements cause together equally between them, and would add up to the first part if second order were exact. Here the shares add up to +0.44, which is far from it, so they are at best a rough guide to which element causes the anisotropy.", "Orbital moments are means over a site's atoms, projected on orthogonalised (Löwdin) atomic orbitals, in second variation, and positive where parallel to the atom's spin.", "The dipolar part is summed over the spin density of the run without spin–orbit coupling. It leaves out each atom's field on itself, taking an atom to be all the points that lie nearest to it.", "In its projected form, r²SCAN sees the spin density only along the direction that is being tested, so a tilt of the spins away from that direction has no exchange field.", "The finest k-mesh has 5,400 points. The directions' energies are summed on it by tetrahedra, which have no smearing but converge more slowly with the k-mesh. The density, the spin and orbital moments and the elements' shares have a Gaussian smearing of 0.1 eV. The PAW data and the cutoff, of 627 eV, are the defaults of the DFT code.", "The remaining notes are on the crystal's structure and ground state.", "The magnetic order is undecided, since the lowest states are too close to rank with confidence."]}, "run_times": {"this_property": ["r²SCAN single point (16 atoms, 200 k-points, spin-polarised): 68 s on 8 vCPUs (Intel Xeon).", "NumPy and SciPy, dipolar sum over the spin density: 14 s on 8 vCPUs (Intel Xeon).", "r²SCAN single point with force-theorem magnetic anisotropy, continued from the converged state, 2 runs (16 atoms, 200 k-points, spin-polarised): 8.0 min (1,600-point k-mesh for the non-self-consistent bands) and 23 min (5,400-point k-mesh for the non-self-consistent bands) on 8 vCPUs (Intel Xeon).", "Together these used 4.3 vCPU-hours."]}}